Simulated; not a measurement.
{"formula": "KNa2O(OH)", "space_group": "I4mm", "property": "point defect", "of": {"defect": "Na on K's site"}, "method": {"name": "HSE06 supercell at one k-point, with the atoms held where r²SCAN left them after a search in PBEsol, and corrected for its size", "program": "VASP 6.6.1, with our DFT code for the band gap and the permittivities, and pydefect 0.10.1 for the correction"}, "notes": ["Charges from +2 to −2 were calculated, in a supercell of 54 atoms whose images lie 9.8 Å apart. There, at one mean-value k-point, away from Γ, VASP relaxed 16 defect structures with PBEsol, and then, with r²SCAN, the best at each charge that the defect held. A relaxation stops, often at its first step in the second functional, once it is predicted to gain under 4 meV more in the first or 8 meV in the second, and that gain is counted. One that runs out of steps may have up to 50 meV left. The size correction (after Kumagai and Oba) uses a static permittivity of 8.2 to 14.2 by axis.", "An electron that might trap itself beside it wasn't sought.", "The remaining notes are on the crystal's structure and ground state.", "The gap in r²SCAN is typically 20 to 30% too narrow, by our tests."], "caution": "Some of these results are doubtful; see the notes after them.", "values": {"stable_charges": null, "transition_levels": null}, "structure": {"cell": {"a": 3.901, "c": 10.448}, "sites": [["K", "2a", 0, 0, 0], ["Na", "4b", 0, 0.5, 0.2416], ["O", "2a", 0, 0, 0.364], ["O", "2a", 0, 0, 0.6302], ["H", "2a", 0, 0, 0.4601]], "relaxed_in": "r²SCAN", "starting_structure": "a calculated one, made by putting other elements into a structure from the Materials Project or the Crystallography Open Database and relaxing it with the learned potential PET-OMat"}, "ground_state": {"method": "r²SCAN", "program": "our DFT code", "energy_above_hull_meV_per_atom": 41, "magnetic_order": "none"}, "notes_on_the_results": {"notes": ["VASP then ran HSE06 on three of the defect's structures and on the perfect cell, with the atoms held. Those are the states that were stable in r²SCAN or might become so, and the hybrid hasn't tested any other charge. The valence-band top is the perfect cell's highest level, moved by r²SCAN's step from its k-point to the true top, and the gap of 3.8 eV is HSE06's by our DFT code.", "Its levels in HSE06 aren't settled, since the study in r²SCAN, with self-interaction taken out, traps a hole on it, and the hybrid binds it less than that study does, and by under 0.6 eV if at all, on a structure from that study.", "Counting from the valence-band top, the study from r²SCAN's energies, in the same gap, has (+1/0) at 0.89 eV. That study's energy at a charge of +1 isn't plain r²SCAN's, whose self-interaction tends to spread a carrier. The trapped hole's energy is taken from its orbital, as calculated in the same structure without that carrier. Not all of that study's levels are settled.", "These further numbers aren't settled. By HSE06's own states, at +1, 0 and −1, (+1/0) lies 0.23 eV above the valence-band top."], "on_the_method": {"known_error": "This sort of defect wasn't checked systematically, but donors' levels deeper than 0.1 eV were 0.3 eV from measured ones on average, and anion vacancies' 0.5 eV."}}, "run_times": {"this_property": ["Our DFT code, r²SCAN single point (6 atoms, 128 k-points): 5 s on 4 vCPUs (Intel Xeon).", "Our DFT code, HSE06 single point with band energies, 2 runs (6 atoms, 147 k-points): 2.6 min (bands at 2 k-points) and 2.7 min (bands at 1 k-point) on 16 vCPUs (Intel Xeon).", "Our DFT code, r²SCAN single point with band energies (6 atoms, 243 k-points, bands at 4 k-points): 5 s on 4 vCPUs (Intel Xeon).", "Our DFT code, r²SCAN DFPT Γ-point phonons, permittivity and Born charges with their ground state (6 atoms, 128 k-points, further k-points of its own for the field's response): 17 s on 4 vCPUs (Intel Xeon).", "pydefect, finite-size charge corrections, 25 runs: 2 to 6 s each on 4 vCPUs (AMD EPYC), summing to 79 s.", "Its runs, timed or not, include those on the perfect crystal, and the semilocal search for the defect's structures."]}}